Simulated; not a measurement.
{"subject": "A step of wet etching: the Ge–H bond of Ge(GeH₃)F₂–H, attacked in water by HF, with 3 further water molecules", "context": "The cluster is a free molecule that stands for one site of germanium, with no lattice to hold it. The etchant is met in dilute HF. Clusters and etchants are crossed systematically, so this needn't be a workable etch, and one step's rate isn't a film's etch rate.", "cluster_smiles": "[F][Ge:1]([F])([GeH3])[H:2]", "etchant_smiles": "[FH:3]", "numbered_atoms": "1 is the centre, 2 leaves it, and 3 or an atom like it attacks. Protons on N, O, S and halogens are free to move, so the names are of the starting forms.", "total_charge": 0, "method": {"search": "A learned potential (OrbMol-v2), with a correction for the solvent that we fitted to DFT, searched at random for the complexes, intermediates and saddles, with protons passing directly or by way of the other molecules. It kept only paths on which the named etchant breaks the named bond, though a water may bind the centre too, and which leave the cluster's other bonds whole. So an attack by another of the molecules, on another bond or on a capping group may be faster. Most of that search ran on a quicker network that we taught to copy the potential, which then refined the lowest. All structures are closed shells, so no path by way of radicals, or of the solid's own electrons and holes, was searched.", "structures_and_vibrations": "B3LYP-D4 in PySCF, in a C-PCM continuum of water with SMD's radii (but at least 2 Å for metals), then converged the lowest candidates, followed each saddle downhill to both its ends by relaxations in short steps, and gave the vibrations, by differences of its forces. Its basis is def2-SVP on H to F, and def2-TZVP on heavier atoms without the main groups' f functions, with diffuse functions on N, chalcogens and halogens. Every structure, vibration and energy here is from DFT or beyond. ", "energies": "Final energies are single points by PySCF, in the def2-TZVPD basis with density fitting, in SMD's continuum of water at 25 °C, with SMD18's radii for Br and I and at least 2 Å for each metal. Elements past Kr have def2's scalar-relativistic core potentials, and there is no other relativity, no spin–orbit coupling and no counterpoise correction. The second continuum is C-PCM, with 1.2 times the van der Waals radii (1.32 Å for H, and at least 2.4 Å for metals) and no surface tensions. The values in a vacuum are on the same structures. There most ions with two or more negative charges don't bind their last electrons, which only the basis holds in. CCSD(T) is a composite estimate of its basis limit in a vacuum, with ωB97M-V's solvation energy added: Hartree–Fock in quadruple zeta, MP2's correlation extrapolated from triple and quadruple zeta (both by PySCF), and Psi4's DLPNO-CCSD(T) less its local MP2 in triple zeta, with its normal cut-offs, but for a tight one on pairs and looser ones on triples. The bases are jun-cc-pV(n+d)Z for H, B to F and Al to Cl, cc-pwCVnZ for the d block, and aug-cc-pwCVnZ less its highest diffuse shell for the heavier p block, with core potentials from Cu on. The d block's outer cores and the heavier p block's d shells are correlated, and other cores are frozen. On 14 small reactions of ours, the local approximation was 0.014 eV (0.6% of their mean size) from canonical CCSD(T) on average, and at most 0.04 eV (3%), and bound every complex a little too weakly.", "charges_and_bond_orders": "Charges, Wiberg's bond orders (both in intrinsic atomic orbitals) and frontier levels are ωB97M-V's in SMD. Atoms are numbered by their lines in that point's own structure, and angles are in degrees.", "free_energies": "A free energy adds to each method's energy the zero-point and thermal terms of a rigid rotor and harmonic oscillator, with Grimme's free-rotor entropy for soft modes, at 1 mol/L. Each state is the lowest arrangement that was found for it, with no symmetry number or entropy of conformers, so values are for one bond. Changes of conformer and of hydrogen bonds, the moves of protons away from an intermediate's centre or within the reactants' and products' complexes, and a metal's uptake of water are all taken to be fast.", "barriers_and_rates": "The barrier is the largest rise in free energy along the path, from the separate reactants, their complex, or any intermediate that is reached before that rise's top. B3LYP-D4, with estimated thermal terms, judges which minima off the path are so reached. But where such a minimum seemed deep enough to raise the barrier, and its way in lay within about 30 kJ/mol of that top, ωB97M-V at 25 °C settles it for all methods. Every method's barrier is along the path that is lowest by ωB97M-V, which needn't be its own lowest. Rates are Eyring's, with no tunnelling or recrossing. The continuum is that of pure water at 25 °C at every temperature, which is a rough stand-in for a hot or concentrated bath, and its own entropy is counted in the energy. Bringing molecules together costs a gas's entropy here, so a barrier from the separate reactants probably grows too fast with temperature, by roughly 15 kJ/mol in 100 K, and these rates give no reliable activation energy."}, "known_errors": "These calculations missed their check against measurements, in every method. On 31 measured rates of molecules in water, ωB97M-V's barriers are 13 kJ/mol (17%) off on average, which is over a hundredfold in rate. It orders 49 of 53 clearly different pairs of molecules' rates rightly, but its differences are about as far off as the measured ones are large. Against 19 etch rates of Si, Ge and their compounds, each taken as one site's barrier, it's 27 kJ/mol (30%) off, and orders only 16 of 21 clear pairs rightly, so it doesn't predict selectivities. Its 22 activation energies are 30 kJ/mol (51%) too low on average. No molecule tested an oxidation, fluoride's attack on Si, or any bond of Si or Ge but Si–O, and nothing tested HfO₂, ZrO₂, a low-k film or any III–V compound but AlN. For bonds of Ge, ωB97M-V rightly makes SiGe slower than Si in TMAH, but with a barrier 40 kJ/mol (46%) too high. That of Ge in H₂O₂ is 57 (83%) too high, which wrongly makes it slower than Si there, though it really etches far faster. In our own tests, three new searches in place of the one, with an earlier and less thorough way of following them up, moved 102 barriers by 4 kJ/mol (6%) on average, 13 of them by over 10, and by at most 26. Converging and vibrating the structures again in a triple-zeta basis on every atom moved 21 smaller cases' barriers by 1.2 kJ/mol (1.4%) on average, and by at most 4. The forces leave out the grid's response. Adding it, on a finer grid, moved 34 structures' free energies by 0.3 kJ/mol on average (0.4% of a typical barrier), and by at most 3.", "separate_reactants": {"about": "The zero of every level is the cluster alone at 1 mol/L, and the etchant together with its waters at 1 mol/L, each in the continuum.", "cluster": {"centre": "Ge2", "centre's_charge": 1.17, "centre's_neighbours": [{"atoms": "Ge2–H5", "group": "H, which leaves", "length_ang": 1.536, "bond_order": 0.91, "charge": -0.09}, {"atoms": "Ge2–F1", "group": "F", "length_ang": 1.795, "bond_order": 0.61, "charge": -0.6, "hydrogen_bonds_accepted": 0, "angle_from_the_leaving_atom": 104}, {"atoms": "Ge2–F3", "group": "F", "length_ang": 1.794, "bond_order": 0.61, "charge": -0.6, "hydrogen_bonds_accepted": 0, "angle_from_the_leaving_atom": 104}, {"atoms": "Ge2–Ge4", "group": "GeH₃", "length_ang": 2.443, "bond_order": 0.94, "charge": 0.31, "angle_from_the_leaving_atom": 128}], "highest_filled_eV": -10.334, "lowest_empty_eV": 1.119}, "etchant_with_its_waters": {"molecules": "HF + 3 H₂O", "highest_filled_eV": -11.694}}, "mechanism": "associative: the centre takes a new group, and the bond breaks afterwards", "lowest_path_found": [{"point": "the reactants' complex", "molecules": "Ge₂H₄F₂ + HF + 3 H₂O", "free_energy_at_25_C_kJ_per_mol": {"ωB97M-V": 27.6, "PBE0-D3(BJ)": 26.1, "r²SCAN-D4": 24.7, "LC-ωPBE-D3(BJ)": 30.3, "ωB97M-V in C-PCM": 35.1}, "energy_without_thermal_terms_by_ωB97M-V_kJ_per_mol": -23.4, "centre": "Ge2", "centre's_charge": 1.15, "centre's_neighbours": [{"atoms": "Ge2–H5", "group": "H, which leaves", "length_ang": 1.534, "bond_order": 0.92, "charge": -0.07}, {"atoms": "Ge2–F1", "group": "F", "length_ang": 1.807, "bond_order": 0.59, "charge": -0.57, "hydrogen_bonds_accepted": 1, "angle_from_the_leaving_atom": 103}, {"atoms": "Ge2–F3", "group": "F", "length_ang": 1.804, "bond_order": 0.6, "charge": -0.57, "hydrogen_bonds_accepted": 1, "angle_from_the_leaving_atom": 103}, {"atoms": "Ge2–Ge4", "group": "GeH₃", "length_ang": 2.446, "bond_order": 0.94, "charge": 0.32, "angle_from_the_leaving_atom": 129}]}, {"point": "saddle 1", "what": "Between the two ends of its descents, Ge2–F6 forms and H13 moves from F6 to O8.", "unstable_mode_per_cm": "145i", "that_mode_mostly_changes": ["O8–H13", "F6–H13", "Ge2–F6"], "free_energy_at_25_C_kJ_per_mol": {"ωB97M-V": 28.3, "PBE0-D3(BJ)": 28.7, "r²SCAN-D4": 22.4, "LC-ωPBE-D3(BJ)": 29.0, "ωB97M-V in C-PCM": 29.8}, "energy_without_thermal_terms_by_ωB97M-V_kJ_per_mol": -21.9, "centre": "Ge2", "centre's_charge": 1.13, "centre's_neighbours": [{"atoms": "Ge2–H5", "group": "H, which leaves", "length_ang": 1.528, "bond_order": 0.91, "charge": -0.09}, {"atoms": "Ge2–F1", "group": "F", "length_ang": 1.842, "bond_order": 0.53, "charge": -0.64, "hydrogen_bonds_accepted": 0, "angle_from_the_leaving_atom": 98}, {"atoms": "Ge2–F3", "group": "F", "length_ang": 1.813, "bond_order": 0.57, "charge": -0.57, "hydrogen_bonds_accepted": 1, "angle_from_the_leaving_atom": 108}, {"atoms": "Ge2–Ge4", "group": "GeH₃", "length_ang": 2.438, "bond_order": 0.94, "charge": 0.29, "angle_from_the_leaving_atom": 134}, {"atoms": "Ge2–F6", "group": "F", "length_ang": 2.305, "bond_order": 0.19, "charge": -0.59, "hydrogen_bonds_accepted": 1, "angle_from_the_leaving_atom": 79}], "other_changing_bonds": [{"atoms": "F6–H13", "length_ang": 1.145, "bond_order": 0.4}, {"atoms": "O8–H13", "length_ang": 1.202, "bond_order": 0.42}]}, {"point": "intermediate 1", "what": "an adduct", "molecules": "Ge₂H₄F₃⁻ + H₃O⁺ + 2 H₂O", "free_energy_at_25_C_kJ_per_mol": {"ωB97M-V": 27.3, "PBE0-D3(BJ)": 28.2, "r²SCAN-D4": 20.9, "LC-ωPBE-D3(BJ)": 28.0, "ωB97M-V in C-PCM": 33.6}, "energy_without_thermal_terms_by_ωB97M-V_kJ_per_mol": -30.9, "centre": "Ge2", "centre's_charge": 1.15, "centre's_neighbours": [{"atoms": "Ge2–H5", "group": "H, which leaves", "length_ang": 1.532, "bond_order": 0.91, "charge": -0.1}, {"atoms": "Ge2–F1", "group": "F", "length_ang": 1.825, "bond_order": 0.56, "charge": -0.58, "hydrogen_bonds_accepted": 1, "angle_from_the_leaving_atom": 110}, {"atoms": "Ge2–F3", "group": "F", "length_ang": 1.885, "bond_order": 0.47, "charge": -0.67, "hydrogen_bonds_accepted": 0, "angle_from_the_leaving_atom": 94}, {"atoms": "Ge2–Ge4", "group": "GeH₃", "length_ang": 2.436, "bond_order": 0.94, "charge": 0.27, "angle_from_the_leaving_atom": 135}, {"atoms": "Ge2–F6", "group": "F", "length_ang": 2.052, "bond_order": 0.33, "charge": -0.63, "hydrogen_bonds_accepted": 1, "angle_from_the_leaving_atom": 86}]}, {"point": "saddle 2", "what": "Between the two ends of its descents, Ge2–H5 breaks and H16 moves from O8 to H5.", "unstable_mode_per_cm": "698i", "that_mode_mostly_changes": ["O8–H16", "H5–H16"], "free_energy_at_25_C_kJ_per_mol": {"ωB97M-V": 116.8, "PBE0-D3(BJ)": 109.8, "r²SCAN-D4": 90.8, "LC-ωPBE-D3(BJ)": 124.4, "ωB97M-V in C-PCM": 118.8}, "energy_without_thermal_terms_by_ωB97M-V_kJ_per_mol": 74.1, "centre": "Ge2", "centre's_charge": 1.36, "centre's_neighbours": [{"atoms": "Ge2–H5", "group": "H₂, which leaves", "length_ang": 1.858, "bond_order": 0.33, "charge": -0.22}, {"atoms": "Ge2–F1", "group": "F", "length_ang": 1.802, "bond_order": 0.58, "charge": -0.57, "hydrogen_bonds_accepted": 1, "angle_from_the_leaving_atom": 85}, {"atoms": "Ge2–F3", "group": "F", "length_ang": 1.803, "bond_order": 0.58, "charge": -0.57, "hydrogen_bonds_accepted": 1, "angle_from_the_leaving_atom": 84}, {"atoms": "Ge2–Ge4", "group": "GeH₃", "length_ang": 2.454, "bond_order": 0.89, "charge": 0.34, "angle_from_the_leaving_atom": 89}, {"atoms": "Ge2–F6", "group": "F", "length_ang": 1.834, "bond_order": 0.54, "charge": -0.63, "hydrogen_bonds_accepted": 0, "angle_from_the_leaving_atom": 170}], "other_changing_bonds": [{"atoms": "H5–H16", "length_ang": 0.947, "bond_order": 0.48}, {"atoms": "O8–H16", "length_ang": 1.329, "bond_order": 0.34}]}, {"point": "the products' complex", "molecules": "Ge₂H₅OF₃ + H₂ + 2 H₂O", "free_energy_at_25_C_kJ_per_mol": {"ωB97M-V": -7.8, "PBE0-D3(BJ)": 6.3, "r²SCAN-D4": -11.1, "LC-ωPBE-D3(BJ)": 1.5, "ωB97M-V in C-PCM": -9.8}, "energy_without_thermal_terms_by_ωB97M-V_kJ_per_mol": -38.7, "centre": "Ge2", "centre's_charge": 1.45, "centre's_neighbours": [{"atoms": "Ge2–H5", "group": "H₂, which leaves", "length_ang": 3.432, "bond_order": 0, "charge": 0.0}, {"atoms": "Ge2–F1", "group": "F", "length_ang": 1.831, "bond_order": 0.54, "charge": -0.63, "hydrogen_bonds_accepted": 0}, {"atoms": "Ge2–F3", "group": "F", "length_ang": 1.798, "bond_order": 0.58, "charge": -0.57, "hydrogen_bonds_accepted": 1}, {"atoms": "Ge2–Ge4", "group": "GeH₃", "length_ang": 2.449, "bond_order": 0.9, "charge": 0.32}, {"atoms": "Ge2–F6", "group": "F", "length_ang": 1.779, "bond_order": 0.62, "charge": -0.58, "hydrogen_bonds_accepted": 0}, {"atoms": "Ge2–O9", "group": "OH₂", "length_ang": 2.191, "bond_order": 0.31, "charge": -0.72, "hydrogen_bonds_accepted": 0}], "imaginary_modes_counted_as_real_per_cm": ["65i"]}], "barrier": {"at_25_C_kJ_per_mol": {"ωB97M-V": 116.8, "PBE0-D3(BJ)": 109.8, "r²SCAN-D4": 90.8, "LC-ωPBE-D3(BJ)": 124.4, "ωB97M-V in C-PCM": 118.8}, "range_over_the_methods_kJ_per_mol": 33.6, "that_range_as_percent_of_ωB97M-V's_barrier": 29, "by_ωB97M-V_it_runs": "from the separate reactants to saddle 2", "its_parts_by_ωB97M-V_kJ_per_mol": {"energy_in_a_vacuum": 62.4, "the_continuum": 11.7, "zero_point_energy": -4.8, "thermal_enthalpy": 2.7, "minus_T_times_entropy": 44.8}, "the_same_rise_by_the_structures'_B3LYP-D4_kJ_per_mol": 121.2}, "rates": [{"celsius": 25, "barrier_by_ωB97M-V_kJ_per_mol": 116.8, "log10_of_the_rate_per_second_with_1_mol_per_L_of_etchant": {"ωB97M-V": -7.7, "PBE0-D3(BJ)": -6.4, "r²SCAN-D4": -3.1, "LC-ωPBE-D3(BJ)": -9.0, "ωB97M-V in C-PCM": -8.0}, "log10_of_the_dilute_rate_constant_from_the_separate_reactants_by_ωB97M-V_L_per_mol_s": -7.7}, {"celsius": 80, "barrier_by_ωB97M-V_kJ_per_mol": 125.7, "log10_of_the_rate_per_second_with_1_mol_per_L_of_etchant": {"ωB97M-V": -5.7, "PBE0-D3(BJ)": -4.7, "r²SCAN-D4": -1.9, "LC-ωPBE-D3(BJ)": -6.9, "ωB97M-V in C-PCM": -6.0}}], "other_minima": [{"point": "intermediate 2", "what": "an adduct", "molecules": "Ge₂H₆OF₂ + HF + 2 H₂O", "free_energy_at_25_C_kJ_per_mol": {"ωB97M-V": 25.2, "PBE0-D3(BJ)": 26.8, "r²SCAN-D4": 23.1, "LC-ωPBE-D3(BJ)": 27.0, "ωB97M-V in C-PCM": 25.8}, "energy_without_thermal_terms_by_ωB97M-V_kJ_per_mol": -27.3, "centre": "Ge2", "centre's_charge": 1.11, "centre's_neighbours": [{"atoms": "Ge2–H5", "group": "H, which leaves", "length_ang": 1.529, "bond_order": 0.91, "charge": -0.09}, {"atoms": "Ge2–F1", "group": "F", "length_ang": 1.815, "bond_order": 0.57, "charge": -0.57, "hydrogen_bonds_accepted": 1, "angle_from_the_leaving_atom": 108}, {"atoms": "Ge2–F3", "group": "F", "length_ang": 1.845, "bond_order": 0.53, "charge": -0.64, "hydrogen_bonds_accepted": 0, "angle_from_the_leaving_atom": 98}, {"atoms": "Ge2–Ge4", "group": "GeH₃", "length_ang": 2.438, "bond_order": 0.94, "charge": 0.29, "angle_from_the_leaving_atom": 134}, {"atoms": "Ge2–O7", "group": "OH₂", "length_ang": 2.377, "bond_order": 0.22, "charge": -0.74, "hydrogen_bonds_accepted": 0, "angle_from_the_leaving_atom": 80}]}], "net_reaction": {"about": "That bond's reaction with the neutral reagent, between separate molecules in the continuum with no explicit water, each at 1 mol/L but for water, which is pure. Against eight measured equilibria, ωB97M-V's net reactions are 28 kJ/mol (109%) too favourable for the four in which HF replaces a borate's OH, and 6 (47%) off on average for the rest. Against the NBS tables (Wagman et al., J. Phys. Chem. Ref. Data 11, Suppl. 2, 1982), ωB97M-V in SMD hydrates a lone HF 14 kJ/mol (43%) too weakly, and a water 4 kJ/mol (16%) too strongly, which by itself makes the side with HF too high.", "smiles": "F + [F][GeH]([F])[GeH3] >> [F][Ge]([F])([F])[GeH3] + [H][H]", "free_energy_at_25_C_kJ_per_mol": {"ωB97M-V": -48.3, "PBE0-D3(BJ)": -40.0, "r²SCAN-D4": -55.5, "LC-ωPBE-D3(BJ)": -41.8, "CCSD(T)": -41.8, "ωB97M-V in C-PCM": -47.1}, "energy_without_thermal_terms_by_ωB97M-V_kJ_per_mol": -44.2}, "other_saddles_or_held_points": {"about": "These are the structures' own B3LYP-D4 energies, with no thermal terms, above the reactants' complex. None is on the paths above.", "list": [{"between": ["the reactants' complex", "intermediate 2"], "is_a_saddle": false, "energy_kJ_per_mol": 9.6, "changing_bonds_ang": ["Ge–O 3.46"]}, {"between": ["intermediate 2", "an adduct"], "is_a_saddle": true, "energy_kJ_per_mol": 70.6, "changing_bonds_ang": ["Ge–F 1.97", "F–H 1.53", "O–H 1.19", "O–H 1.23"]}, {"between": ["the reactants' complex", "the products' complex"], "is_a_saddle": true, "energy_kJ_per_mol": 106.2, "changing_bonds_ang": ["Ge–H 1.82", "H–H 0.96", "O–H 1.30"]}, {"between": ["the products' complex", "an adduct"], "is_a_saddle": true, "energy_kJ_per_mol": 117.8, "changing_bonds_ang": ["Ge–H 1.78", "H–H 0.99", "O–H 1.25"]}]}, "starts_in_the_search": 8765, "series": ["Ge–H, with F or GeH₃ on the centre, in which what changes is the number of GeH₃ groups on the centre", "Ge(GeH₃)–H, with H or F on the centre, in which what changes is the number of F groups on the centre", "Ge(GeH₃)F₂–H with each etchant"], "structures_ang": {"the separate cluster": ["F 1.686 1.665 -0.081", "Ge -0.024 1.128 0.013", "F -0.552 1.630 -1.627", "Ge -0.096 -1.309 0.166", "H -0.685 2.150 0.949", "H 0.650 -1.853 -1.060", "H 0.596 -1.698 1.478", "H -1.575 -1.714 0.162"], "the reactants' complex": ["F -0.906 -0.491 2.461", "Ge 0.717 0.302 2.423", "F 0.215 1.886 1.722", "Ge 2.137 -0.877 0.816", "H 0.981 0.632 3.897", "F -0.787 -1.852 -1.643", "O -2.109 -0.626 -0.052", "O -1.220 1.816 -0.727", "O 0.245 0.518 -2.697", "H 1.980 -0.150 -0.521", "H 3.569 -0.797 1.357", "H 1.621 -2.319 0.765", "H -1.773 -0.744 0.858", "H -1.356 -1.361 -0.932", "H -1.877 0.321 -0.277", "H -0.633 1.980 0.034", "H -0.635 1.472 -1.443", "H -0.108 0.670 -3.587", "H -0.059 -0.380 -2.453"], "saddle 1": ["F 1.646 1.733 2.555", "Ge 0.902 0.148 1.980", "F -0.737 0.898 1.786", "Ge 2.112 -0.107 -0.121", "H 0.927 -0.596 3.315", "F -0.279 -1.754 1.433", "O -1.033 0.061 -2.160", "O -1.516 -1.914 -0.556", "O -1.223 2.248 -0.568", "H 3.604 -0.174 0.243", "H 1.666 -1.380 -0.848", "H 1.822 1.147 -0.957", "H -0.867 -1.830 0.453", "H -0.119 0.037 -2.483", "H -1.097 0.893 -1.621", "H -1.298 -1.150 -1.196", "H -1.291 -2.739 -1.017", "H -1.106 1.845 0.317", "H -2.112 2.634 -0.555"], "intermediate 1": ["F -0.844 2.015 1.400", "Ge 0.640 1.101 1.943", "F 1.566 2.742 2.012", "Ge 1.950 0.174 0.111", "H 0.632 0.924 3.464", "F -0.589 -0.542 1.889", "O -1.853 1.362 -1.051", "O -1.697 -1.074 -0.245", "O -0.160 -2.564 -1.708", "H 3.378 0.743 0.171", "H 1.986 -1.360 0.210", "H 1.277 0.594 -1.207", "H -1.227 -0.909 0.663", "H -1.205 1.575 -1.742", "H -1.485 1.751 -0.227", "H -1.777 -0.145 -0.669", "H -1.085 -1.642 -0.829", "H 0.771 -2.347 -1.531", "H -0.279 -2.397 -2.657"], "saddle 2": ["F -1.698 0.354 -0.115", "Ge -0.637 -0.683 -1.137", "F 0.710 0.341 -1.759", "Ge -0.731 -3.133 -1.239", "H 0.419 -0.827 0.385", "F -1.637 -0.232 -2.606", "O -1.266 1.849 2.197", "O 1.188 0.884 1.674", "O 1.982 2.400 -0.394", "H -1.619 -3.537 -2.420", "H 0.729 -3.571 -1.407", "H -1.304 -3.555 0.118", "H 1.558 1.512 0.991", "H -1.704 1.483 2.982", "H -1.622 1.337 1.445", "H 0.740 -0.110 0.913", "H 0.335 1.298 1.983", "H 2.935 2.431 -0.574", "H 1.621 1.758 -1.037"], "the products' complex": ["F 1.873 1.122 -2.041", "Ge 1.074 0.711 -0.446", "F -0.194 1.954 -0.726", "Ge 0.690 -1.692 -0.722", "H 3.910 -1.142 0.105", "F 2.352 1.558 0.457", "O -2.833 1.009 -0.790", "O -2.247 -0.379 1.489", "O 0.208 0.581 1.563", "H -0.815 -1.827 -0.976", "H 1.127 -2.358 0.585", "H 1.534 -2.116 -1.927", "H 0.170 1.429 2.035", "H -2.566 0.062 0.662", "H -1.970 1.463 -0.848", "H -2.229 -1.326 1.283", "H 4.127 -0.975 -0.605", "H -0.729 0.207 1.576", "H -3.484 1.718 -0.674"], "intermediate 2": ["F -1.397 1.484 0.162", "Ge -0.762 1.118 -1.499", "F -0.111 2.833 -1.696", "Ge 1.352 -0.096 -1.503", "H -1.925 1.221 -2.487", "F -0.982 -2.282 1.086", "O -1.837 -0.967 -1.114", "O 0.959 -1.269 2.062", "O 0.406 1.328 2.233", "H 1.117 -1.579 -1.196", "H 2.245 0.563 -0.442", "H 1.958 0.088 -2.904", "H -0.136 -1.845 1.499", "H 1.718 -1.378 1.466", "H -1.540 -1.447 -0.306", "H 0.806 -0.281 2.128", "H -2.795 -0.850 -1.007", "H 1.164 1.890 2.008", "H -0.238 1.470 1.509"]}, "run_times": ["search by a learned potential (OrbMol-v2) plus a model of solvation, 2 runs (11 to 19 atoms): 238 to 781 s each on 16 vCPUs (AMD EPYC).", "convergence of saddles, with the descents to their ends, by B3LYP-D4 in C-PCM water, in PySCF, 6 runs (19 atoms): 392 to 550 s each on 8 vCPUs (AMD EPYC, Intel Xeon).", "relaxation of the lowest candidates by B3LYP-D4 in C-PCM water, in PySCF, 4 runs (19 atoms): 215 to 416 s each on 8 vCPUs (AMD EPYC).", "vibrations by B3LYP-D4 in C-PCM water, in PySCF, 6 runs (19 atoms): 329 to 413 s each on 16 vCPUs (AMD EPYC).", "def2-TZVPD single points in PySCF, in four functionals in SMD water, and in ωB97M-V also in C-PCM and a vacuum, 13 runs (2 to 19 atoms): 5 to 516 s each on 4 vCPUs (AMD EPYC, Intel Xeon).", "search by a learned potential (OrbMol-v2) plus a model of solvation, 4 runs (2 to 8 atoms): 11 to 23 s each on 4 vCPUs (AMD EPYC).", "relaxation of the lowest candidates by B3LYP-D4 in C-PCM water, in PySCF, 5 runs (2 to 11 atoms): 12 to 117 s each on 4 vCPUs (AMD EPYC).", "vibrations by B3LYP-D4 in C-PCM water, in PySCF, 5 runs (2 to 11 atoms): 4 to 146 s each on 4 vCPUs (AMD EPYC)."]}